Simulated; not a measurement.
{"formula": "SrFeRuO6", "space_group": "P312", "property": "electronic permittivity and Born charges", "method": {"name": "HSE06 perturbation theory, with the ions held, on the structure from r²SCAN+U (U = 2.5 eV on Fe), in its magnetic order", "program": "dft", "known_error": "In our tests of HSE06 on 15 magnetic insulators, beside four in which it gave no value or didn't finish, the electronic permittivity was typically 6% from the measured one, and no crystal's mean error was much over 10%, except in two compounds of Eu, whose values were 20 and 51% too high, but no tested crystal had a moment on a 4d or 5d metal."}, "notes": ["The indices and the reflectance, at normal incidence, hold well below the gap and above the vibrations, and the polarisability is by Clausius and Mossotti's relation. A single permittivity is a mean over directions, and the single index and the reflectance follow from the mean electronic permittivity. The principal indices are listed lowest first, and the birefringence is their spread.", "Tensors have x along a and y in the plane of a and b, and a Born tensor is that of the atom at its site's listed position, with a row for each direction of the field.", "The structure's stability wasn't tested in HSE06.", "The remaining notes are on the crystal's structure and ground state.", "r²SCAN+U can choose the wrong magnetic order, or give one to a crystal that really has none."], "caution": "Some of these results are doubtful; see the notes after them.", "structure": {"cell": {"a": 5.055, "c": 5.324}, "sites": [["Sr", "1a", 0, 0, 0], ["Fe", "1d", "1/3", "2/3", 0.5], ["Ru", "1f", "2/3", "1/3", 0.5], ["O", "6l", 0.3749, -0.0121, 0.6965]], "relaxed_in": "r²SCAN+U (U = 2.5 eV on Fe)", "starting_structure": "a calculated one from the Alexandria database"}, "values": {"electronic_permittivity": 6.57, "refractive_index": 2.56, "principal_refractive_indices": [1.87, 2.846, 2.846], "birefringence": 0.976, "reflectance_below_the_gap": 0.192, "electronic_polarisability_Å3_per_formula_unit": 18.3, "electronic_permittivity_tensor": [[8.1, 0, 0], [0, 8.1, 0], [0, 0, 3.5]], "born_charges_e": [{"site": "Sr", "mean": 2.92, "tensor": [[2.51, 0, 0], [0, 2.51, 0], [0, 0, 3.75]]}, {"site": "Fe", "mean": 5.16, "tensor": [[6.84, 0, 0], [0, 6.84, 0], [0, 0, 1.79]]}, {"site": "Ru", "mean": 6.23, "tensor": [[8.32, 0, 0], [0, 8.32, 0], [0, 0, 2.05]]}, {"site": "O", "mean": -2.39, "tensor": [[-1.32, 0.11, 0.55], [0.09, -4.58, -0.27], [0.54, -0.04, -1.26]]}]}, "ground_state": {"method": "r²SCAN+U", "program": "dft", "energy_above_hull_meV_per_atom": 74, "magnetic_order": "antiferromagnetic"}, "notes_on_the_results": {"notes": ["Where the gap without exact exchange is narrow or closed, as it is here, HSE06's electronic permittivity can be far off.", "The remaining notes are on the crystal's structure and ground state.", "The crystal has moments on Ru, which has no U, and in our tests on such compounds the gap in r²SCAN+U was typically a third of HSE06's.", "The ground state leaves out spin–orbit coupling, which is strong on Ru, and can change or remove the moments, and with them the order and any gap."]}, "run_times": {"this_property": ["HSE06 single point (18 atoms, 48 k-points, spin-polarised): 44 s on 16 vCPUs (AMD EPYC).", "HSE06 DFPT permittivity and Born charges with their ground state (18 atoms, 48 k-points, further k-points of its own for the field's response, spin-polarised): 4.6 min on 32 vCPUs (AMD EPYC).", "Together these used 2.6 vCPU-hours."]}}